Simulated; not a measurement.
{"formula": "HfTiAs2", "space_group": "P6_3mc", "property": "electric field gradients and quadrupole couplings", "method": {"name": "r²SCAN", "program": "dft", "known_error": "In our tests on 74 crystals, 83 quadrupole couplings of various elements lay typically 10% from the measured ones, and within 25% four times in five, though small ones can be far off."}, "notes": ["The gradients are for atoms at rest. Vzz is the tensor's principal value of largest size. A coupling is the size of eQVzz/h, for the isotope's tabulated quadrupole moment Q (Stone, IAEA, INDC(NDS)-0833, 2021). A site's number counts its element's sites in the structure's order.", "Spin–orbit coupling is left out, which can move the gradients at and beside Hf. In our tests it moved some heavy elements' by next to nothing, and Bi's in Bi₂Se₃ by over half."], "caution": "Some of these results are doubtful; see the notes after them.", "structure": {"cell": {"a": 3.726, "c": 12.346}, "sites": [["Hf", "2b", "1/3", "2/3", 0], ["Ti", "2b", "1/3", "2/3", 0.2654], ["As", "2a", 0, 0, 0.3748], ["As", "2b", "1/3", "2/3", 0.637]], "relaxed_in": "r²SCAN", "starting_structure": "a calculated one from the Open Quantum Materials Database"}, "values": {"sites": {"Hf": {"Vzz_1e21_V_per_m2": -7.48, "asymmetry": 0.0, "isotope": "177Hf", "quadrupole_coupling_size_MHz": 609, "highest_NQR_line_MHz": 131}, "Ti": {"Vzz_1e21_V_per_m2": -1.98, "asymmetry": 0.0, "isotope": "49Ti", "quadrupole_coupling_size_MHz": 11.8, "highest_NQR_line_MHz": 2.54}, "As1": {"Vzz_1e21_V_per_m2": 2.69, "asymmetry": 0.0, "Vzz_axis": "along c", "isotope": "75As", "quadrupole_coupling_size_MHz": 20.2, "highest_NQR_line_MHz": 10.1}, "As2": {"Vzz_1e21_V_per_m2": -0.73, "asymmetry": 0.0, "Vzz_axis": "along c", "isotope": "75As", "quadrupole_coupling_size_MHz": 5.49, "highest_NQR_line_MHz": 2.74}}}, "ground_state": {"method": "r²SCAN", "program": "dft", "energy_above_hull_meV_per_atom": 0, "magnetic_order": "none"}, "notes_on_the_results": {"notes": ["By Löwdin's projections, As1's p orbital along the axis of Vzz holds 1.30 electrons, and the two across it 1.31 each on average; As2's p orbital along the axis of Vzz holds 1.32 electrons, and the two across it 1.29 each on average. These counts move charge from anions to cations, so they compare only between sites with like neighbours, and to about 0.03 electron. In our tests an imbalance of under 0.2 electron followed the gradient poorly.", "At Hf and Ti, a coarser mesh of k-points may change the gradient by up to a quarter, or by 0.04 × 10²¹ V/m² where it is small."]}, "run_times": {"this_property": ["r²SCAN single point with electric field gradients (8 atoms, 3,388 k-points): 21 s on 16 vCPUs (AMD EPYC).", "r²SCAN single point with electric field gradients (8 atoms, 1,734 k-points): 46 s on 4 vCPUs (AMD EPYC).", "r²SCAN single point (8 atoms, 676 k-points): 35 s on 4 vCPUs (AMD EPYC).", "Together these used 11 vCPU-minutes."]}}